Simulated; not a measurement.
{"formula": "CsNI", "space_group": "C2/m", "property": "spin–orbit splittings at the band edges", "method": {"name": "r²SCAN with spin–orbit coupling", "program": "dft", "known_error": "In our tests on 11 semiconductors with no atom heavier than tellurium, r²SCAN's split-off energies were typically 5% under the measured ones (in Carrier and Wei, arXiv:cond-mat/0403409), while its gaps are usually too narrow, and its spin splittings have had only one test against measurement (Sakano et al., arXiv:1205.3005)."}, "notes": ["The bands, and so the gap, were made self-consistent with spin–orbit coupling, with no atom moved.", "The crystal has an inversion, which with time reversal keeps every level twofold, so no band's spins are split.", "Coordinates of k are in the reciprocal axes of the conventional cell.", "The remaining notes are on the crystal's structure and ground state.", "The gap in r²SCAN+rVV10 is typically 20 to 30% too narrow, by our tests.", "With spin–orbit coupling a gap in r²SCAN+rVV10 is usually too narrow, so it needn't be nearer the real one than the gap without."], "caution": "The crystal's structure or ground state is in some doubt; see the notes after the results.", "values": {"r²SCAN_gap_without_the_coupling_eV": 3.48, "r²SCAN_gap_with_the_coupling_eV": 3.17, "valence_top_at": "Γ", "conduction_bottom_at": "zone-boundary point k = (0.5, 0.5, −0.5)", "valence_spin_splitting_meV": 0, "valence_spin_splitting_coefficient_α_eV_Å": 0, "conduction_spin_splitting_meV": 0, "conduction_spin_splitting_coefficient_α_eV_Å": 0}, "structure": {"cell": {"a": 20.119, "b": 5.376, "c": 5.385, "beta": 105.01}, "sites": [["Cs", "4i", 0.1513, 0, 0.1551], ["N", "4i", -0.0052, 0, 0.3953], ["I", "4i", 0.3464, 0, 0.3426]], "relaxed_in": "r²SCAN+rVV10", "starting_structure": "a calculated one from the Alexandria database"}, "ground_state": {"method": "r²SCAN+rVV10", "program": "dft", "energy_above_hull_meV_per_atom": 72, "magnetic_order": "none"}, "notes_on_the_results": {"notes": ["Without the coupling, neither edge is a threefold level that lies clear of the other bands, so no split-off energy is given.", "The remaining notes are on the crystal's structure and ground state.", "The crystal's relaxation moved far from the starting structure."]}, "run_times": {"this_property": ["r²SCAN single point, 2 runs (6 atoms): 11 s (36 k-points) and 19 s (128 k-points) on 4 vCPUs (Intel Xeon).", "r²SCAN single point with band energies, 2 runs (6 atoms, 36 k-points): 19 s (bands at 32 k-points) and 24 s (bands at 93 k-points) on 4 vCPUs (Intel Xeon).", "r²SCAN+SOC single point with band energies (6 atoms, 36 k-points, with a search for the band edges over many further k-points): 15 s on 16 vCPUs (Intel Xeon).", "Together these used 8.9 vCPU-minutes."]}}